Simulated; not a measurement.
{"formula": "YRu6P4", "space_group": "P-6m2", "property": "optical response and colour of a metal", "method": {"name": "r²SCAN", "program": "dft", "known_error": "In our tests on 21 metals, its reflectance near 633 nm missed the measured one by 4 percentage points in the median, but by 19 to 28 in copper, TiN and AuAl₂, and in an earlier test by 38 in VN."}, "notes": ["The spectrum is that of independent particles, without local fields or spin–orbit coupling. The free electrons' damping isn't calculated, but taken as 0.1 eV. The transitions between bands are smeared by 0.1 eV, and their lifetimes, which would smooth peaks and dips, are left out.", "A reflectance is a flat surface's at normal incidence, and the colour is that of its mirror reflection in daylight. They and ε are means over polarisations. The film is free-standing and has that mean ε, and the sunlight is AM1.5G. The sphere is far smaller than the wavelength, and a value for a range is a mean over photon energy. The dip is the lowest clear local minimum from 390 to 750 nm, and its place is only rough.", "The lowest plasmon is taken as the first energy at which ε₁ rises through zero with an ε₂ under 2, or under 5 if that zero is sharp. The strongest peak of energy loss can lie far higher. Over 8 eV ε₁ often grazes zero, so the plasmon can be many eV wide, and another zero could have counted. Its energy hasn't been tested against measurement."], "values": {"unscreened_plasma_energy_of_free_electrons_eV": 3.13, "least_unscreened_plasma_energy_over_polarisations_eV": 2.36, "polarisation_of_plasmon_and_onset": "along c", "lowest_plasmon_eV": 22.33, "interband_onset_eV": null, "reflectance_percent": {"450 nm": 51, "550 nm": 49, "633 nm": 51, "650 nm": 51}, "permittivity_at_633_nm": {"ε1": 6.2, "ε2": 22}, "dip_in_reflectance": {"wavelength_nm": 510, "reflectance_percent": 48}, "interband_ε2": {"0.5 eV": 38, "0.75 eV": 46, "1 eV": 27, "1.25 eV": 30, "1.5 eV": 27, "2 eV": 21, "3 eV": 19, "5 eV": 11}, "colour_CIELAB": {"L*": 76, "a*": 3, "b*": -2, "C*": 3}, "sunlight_absorbed_by_an_opaque_piece_percent": 46, "daylight_through_a_10_nm_film_percent": 22, "width_of_hyperbolic_range_eV": 0.0, "absorption_of_a_small_sphere_in_water_um2_per_um3": {"400 to 700 nm": 11, "700 to 1350 nm": 4.4}, "mean_interband_ε2_from_800_to_2500_nm": 33}, "structure": {"cell": {"a": 6.899, "c": 3.718}, "sites": [["Y", "1a", 0, 0, 0], ["Ru", "3j", 0.5351, 0.4649, 0], ["Ru", "3k", 0.1995, 0.8005, 0.5], ["P", "1c", "1/3", "2/3", 0], ["P", "3k", 0.8107, 0.1893, 0.5]], "relaxed_in": "r²SCAN", "starting_structure": "a guess, made by putting other elements into another crystal's structure, and relaxing or resizing it with learned potentials"}, "ground_state": {"method": "r²SCAN", "program": "dft", "energy_above_hull_meV_per_atom": 5, "magnetic_order": "none"}, "notes_on_the_results": {"notes": ["The free electrons' plasma energy is 3.13 eV (2.4 across c and 4.3 along c). The plasmon is given for light polarised along c, where the crystal conducts best. That polarisation's ε₁ first rises through zero at 1.19 eV, but with an ε₂ of 24 that is too damped to count as a plasmon. The lowest zero that is sharp, or has little loss, is the plasmon at 22.33 eV.", "For light polarised along c, the ε₂ of the transitions between bands is already over 1 at 0.3 eV, the lowest energy that is looked at, so no onset is given. A clear window, in which it stays under 1 just above the plasmon, is looked for only where the plasmon lies under 5 eV.", "At 633 nm, by axis, ε is 5.9 + 26i across c and 6.8 + 15i along c. Depending on the polarisation, it reflects 55% across c and 44% along c, a contrast of 11 points.", "The absorption of a small sphere of it in water has no strong, clear peak between 0.5 and 5 eV, but rises to 44 μm² per μm³ by 5 eV. The sphere's plasmon needs ε₁ near −3.5 and a small ε₂.", "From 3.93 eV to 4.91 eV, ε₁ is negative for one polarisation and positive for another, and that is the widest of several such stretches. But to count as hyperbolic it has to be larger in size than ε₂ in both, and no such range is 0.05 eV wide. Within that stretch it comes nearest at 4.60 eV, where ε is −1.3 + 11i across c and 4.6 + 13i along c."]}, "run_times": {"this_property": ["r²SCAN single point with independent-particle optics (11 atoms, 588 k-points, 148 bands, k·p interpolation between the k-points): 1.8 min on 4 vCPUs (AMD EPYC)."]}}